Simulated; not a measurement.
{"formula": "La6Rh3Au", "space_group": "P2_1/m", "property": "Bader charges", "method": {"name": "r²SCAN, with Bader's analysis of the density", "program": "our DFT code", "known_error": "In our tests on over 100 crystals, our DFT code's and VASP's mean charges of an element differed by 0.01 e in the median, and by about 0.3 e at most, in perchlorates, where our DFT code's match a calculation with all the electrons."}, "notes": ["Sites are numbered by element in the order of the structure's list, and are given only where an element's atoms differ by 0.05 e or more.", "A Bader charge is not an oxidation state: in a salt it's usually smaller, and in an alloy it also counts how the atoms share the space.", "Our own script averages the atoms' charges, and gives any maximum of the density on a bond between two like atoms of a non-metal or metalloid to those atoms.", "Electrons between the atoms, as in an electride, count as an atom's unless the density has a maximum there.", "The values leave out spin–orbit coupling."], "structure": {"cell": {"a": 12.057, "b": 4.201, "c": 12.535, "beta": 110.71}, "sites": [["La", "2e", 0.0473, 0.25, 0.3818], ["La", "2e", 0.2423, 0.25, 0.7813], ["La", "2e", 0.4037, 0.25, 0.5659], ["La", "2e", 0.4417, 0.25, 0.1049], ["La", "2e", 0.741, 0.25, 0.7354], ["La", "2e", 0.9055, 0.25, 0.0546], ["Rh", "2e", 0.0002, 0.25, 0.7898], ["Rh", "2e", 0.4203, 0.25, 0.3396], ["Rh", "2e", 0.6676, 0.25, 0.0512], ["Au", "2e", 0.8027, 0.25, 0.4318]], "relaxed_in": "r²SCAN", "starting_structure": "a calculated one from the Alexandria database"}, "values": {"mean_charges_e": {"La": 1.2, "Rh": -1.87, "Au": -1.63}, "charges_of_unlike_sites_e": {"La1": 1.33, "La2": 1.25, "La3": 1.26, "La4": 1.22, "La5": 1.14, "La6": 1.02, "Rh1": -1.9, "Rh2": -1.86, "Rh3": -1.84}, "mean_basin_volumes_Å3": {"La": 26.9, "Rh": 32.7, "Au": 37.3}}, "ground_state": {"method": "r²SCAN", "program": "our DFT code", "energy_above_hull_meV_per_atom": 10, "magnetic_order": "none"}, "run_times": {"this_property": ["Our DFT code, r²SCAN single point with Bader charges (20 atoms, 144 k-points): 50 s on 16 vCPUs (AMD EPYC)."]}}